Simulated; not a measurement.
{"formula": "TlAcTeO6", "space_group": "P-31c", "property": "band gap", "method": {"name": "HSE06, without phonons or spin–orbit coupling, but for the values that name the coupling", "program": "dft", "known_error": "In our tests on 150 semiconductors to which it gave 1 to 4 eV, HSE06 missed the measured gap by 0.3 eV on average, and was up to about 1 eV too narrow in ionic ones."}, "notes": ["The change that spin–orbit coupling makes to the gap is from HSE06 made self-consistent with it.", "Coordinates of k are in the reciprocal axes of the conventional cell."], "structure": {"cell": {"a": 5.56, "c": 10.496}, "sites": [["Tl", "2c", "1/3", "2/3", 0.25], ["Ac", "2b", 0, 0, 0], ["Te", "2d", "2/3", "1/3", 0.25], ["O", "12i", 0.0435, 0.388, 0.6435]], "relaxed_in": "r²SCAN", "starting_structure": "a calculated one from the Alexandria database"}, "values": {"band_gap_eV": 3.49, "gap_type": "direct", "valence_top_at": "Γ", "conduction_bottom_at": "Γ", "least_direct_gap_eV": 3.49, "band_gap_with_spin_orbit_eV": 3.45, "least_direct_gap_with_spin_orbit_eV": 3.45}, "ground_state": {"method": "r²SCAN", "program": "dft", "energy_above_hull_meV_per_atom": 0, "band_gap_eV": 2.47, "band_gap_with_spin_orbit_eV": 2.46, "magnetic_order": "none"}, "notes_on_the_results": {"notes": ["The valence bands are as high at a point near k = (0.12, 0.12, 0.23), to within 0.01 eV."]}, "run_times": {"this_property": ["HSE06 single point with band energies (18 atoms, 48 k-points, bands at 4 k-points): 21 s on 32 vCPUs (AMD EPYC).", "HSE06 single point with band energies (18 atoms, 18 k-points, bands at 1 k-point): 12 s on 16 vCPUs (AMD EPYC).", "HSE06+SOC single point with band energies (18 atoms, 18 k-points, bands at 1 k-point): 7.4 min on 32 vCPUs (Intel Xeon).", "Together these used 4.2 vCPU-hours."]}}